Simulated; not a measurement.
{"formula": "Fe2TiO5", "space_group": "P1", "property": "electric field gradients and quadrupole couplings", "method": {"name": "r²SCAN+U (U = 2.5 eV on Fe and 1.4 eV on Ti)", "program": "dft", "known_error": "In our tests on 74 crystals, none a known magnet or with a U, 83 quadrupole couplings lay typically 10% from the measured ones, but small ones can be far off, and in four salts with nearly degenerate d orbitals Fe's Mössbauer splittings were mostly 1.6 to 3 times too large."}, "notes": ["The gradients are for atoms at rest. Vzz is the tensor's principal value of largest size. A coupling is the size of eQVzz/h, for the isotope's tabulated quadrupole moment Q (Stone, IAEA, INDC(NDS)-0833, 2021). A site's number counts its element's sites in the structure's order.", "The gradients are those of the magnetic state, whose order, uneven filling of the orbitals or slight distortion can give a site a gradient or an asymmetry that the structure's symmetry forbids. Where it makes a site's atoms differ, the largest is given. An NQR line leaves out the hyperfine field of that order, which would split it.", "The remaining notes are on the crystal's structure and ground state.", "In our tests on oxides, the gap in r²SCAN with a U missed measured ones by 0.5 eV on average, and was about as often too wide as too narrow.", "r²SCAN+U can choose the wrong magnetic order, or give one to a crystal that really has none."], "caution": "Some of these results are doubtful; see the notes after them.", "values": {"sites": {"Fe1": {"Vzz_1e21_V_per_m2": 3.71, "asymmetry": 0.05}, "Fe2": {"Vzz_1e21_V_per_m2": -1.36, "asymmetry": 0.52}, "Fe3": {"Vzz_1e21_V_per_m2": 4.17, "asymmetry": 0.61}, "Fe4": {"Vzz_1e21_V_per_m2": 5.32, "asymmetry": 0.41}, "Fe5": {"Vzz_1e21_V_per_m2": 4.22, "asymmetry": 0.76}, "Fe6": {"Vzz_1e21_V_per_m2": -1.84, "asymmetry": 0.15}, "Fe7": {"Vzz_1e21_V_per_m2": 3.23, "asymmetry": 0.62}, "Fe8": {"Vzz_1e21_V_per_m2": -3.68, "asymmetry": 0.57}, "Ti1": {"Vzz_1e21_V_per_m2": -0.54, "asymmetry": 0.45, "Vzz_axis": "at 31° to its shortest bond (to O)", "isotope": "49Ti", "quadrupole_coupling_size_MHz": 3.25, "highest_NQR_line_MHz": 0.682}, "Ti2": {"Vzz_1e21_V_per_m2": 2.58, "asymmetry": 0.22, "Vzz_axis": "along c", "isotope": "49Ti", "quadrupole_coupling_size_MHz": 15.4, "highest_NQR_line_MHz": 3.29}, "Ti3": {"Vzz_1e21_V_per_m2": 3.37, "asymmetry": 0.97, "Vzz_axis": "at 65° to its shortest bond (to O)", "isotope": "49Ti", "quadrupole_coupling_size_MHz": 20.1, "highest_NQR_line_MHz": 3.88}, "Ti4": {"Vzz_1e21_V_per_m2": 2.11, "asymmetry": 0.21, "Vzz_axis": "along c", "isotope": "49Ti", "quadrupole_coupling_size_MHz": 12.6, "highest_NQR_line_MHz": 2.69}, "O1": {"Vzz_1e21_V_per_m2": 2.02, "asymmetry": 0.72, "isotope": "17O", "quadrupole_coupling_size_MHz": 1.25, "highest_NQR_line_MHz": 0.346}, "O2": {"Vzz_1e21_V_per_m2": 3.2, "asymmetry": 0.34, "isotope": "17O", "quadrupole_coupling_size_MHz": 1.98, "highest_NQR_line_MHz": 0.581}, "O3": {"Vzz_1e21_V_per_m2": 2.62, "asymmetry": 0.82, "isotope": "17O", "quadrupole_coupling_size_MHz": 1.62, "highest_NQR_line_MHz": 0.442}, "O4": {"Vzz_1e21_V_per_m2": 2.93, "asymmetry": 0.13, "isotope": "17O", "quadrupole_coupling_size_MHz": 1.81, "highest_NQR_line_MHz": 0.542}, "O5": {"Vzz_1e21_V_per_m2": 1.85, "asymmetry": 0.57, "isotope": "17O", "quadrupole_coupling_size_MHz": 1.14, "highest_NQR_line_MHz": 0.325}, "O6": {"Vzz_1e21_V_per_m2": 2.15, "asymmetry": 0.74, "isotope": "17O", "quadrupole_coupling_size_MHz": 1.33, "highest_NQR_line_MHz": 0.367}, "O7": {"Vzz_1e21_V_per_m2": 2.9, "asymmetry": 0.4, "isotope": "17O", "quadrupole_coupling_size_MHz": 1.79, "highest_NQR_line_MHz": 0.522}, "O8": {"Vzz_1e21_V_per_m2": 2.75, "asymmetry": 0.73, "isotope": "17O", "quadrupole_coupling_size_MHz": 1.7, "highest_NQR_line_MHz": 0.472}, "O9": {"Vzz_1e21_V_per_m2": 3.68, "asymmetry": 0.34, "isotope": "17O", "quadrupole_coupling_size_MHz": 2.28, "highest_NQR_line_MHz": 0.668}, "O10": {"Vzz_1e21_V_per_m2": 1.59, "asymmetry": 0.89, "isotope": "17O", "quadrupole_coupling_size_MHz": 0.987, "highest_NQR_line_MHz": 0.266}, "O11": {"Vzz_1e21_V_per_m2": -1.7, "asymmetry": 0.85, "isotope": "17O", "quadrupole_coupling_size_MHz": 1.05, "highest_NQR_line_MHz": 0.285}, "O12": {"Vzz_1e21_V_per_m2": 2.96, "asymmetry": 0.4, "isotope": "17O", "quadrupole_coupling_size_MHz": 1.83, "highest_NQR_line_MHz": 0.535}, "O13": {"Vzz_1e21_V_per_m2": 3.85, "asymmetry": 0.81, "isotope": "17O", "quadrupole_coupling_size_MHz": 2.38, "highest_NQR_line_MHz": 0.65}, "O14": {"Vzz_1e21_V_per_m2": 2.59, "asymmetry": 0.5, "isotope": "17O", "quadrupole_coupling_size_MHz": 1.6, "highest_NQR_line_MHz": 0.461}, "O15": {"Vzz_1e21_V_per_m2": 1.86, "asymmetry": 0.93, "isotope": "17O", "quadrupole_coupling_size_MHz": 1.15, "highest_NQR_line_MHz": 0.309}, "O16": {"Vzz_1e21_V_per_m2": 1.9, "asymmetry": 0.84, "isotope": "17O", "quadrupole_coupling_size_MHz": 1.18, "highest_NQR_line_MHz": 0.319}, "O17": {"Vzz_1e21_V_per_m2": 2.87, "asymmetry": 0.13, "isotope": "17O", "quadrupole_coupling_size_MHz": 1.78, "highest_NQR_line_MHz": 0.532}, "O18": {"Vzz_1e21_V_per_m2": 1.68, "asymmetry": 0.56, "isotope": "17O", "quadrupole_coupling_size_MHz": 1.04, "highest_NQR_line_MHz": 0.297}, "O19": {"Vzz_1e21_V_per_m2": 2.22, "asymmetry": 0.61, "isotope": "17O", "quadrupole_coupling_size_MHz": 1.38, "highest_NQR_line_MHz": 0.389}, "O20": {"Vzz_1e21_V_per_m2": 1.47, "asymmetry": 1.0, "isotope": "17O", "quadrupole_coupling_size_MHz": 0.912, "highest_NQR_line_MHz": 0.241}}}, "structure": {"cell": {"a": 5.257, "b": 7.445, "c": 10.004, "alpha": 89.92, "beta": 89.84, "gamma": 69.52}, "sites": [["Fe", "1a", 0, 0, 0], ["Fe", "1a", 0.0124, 0.3361, 0.1854], ["Fe", "1a", 0.0046, 1.0028, 0.3667], ["Fe", "1a", 0.0892, 0.3644, 0.8727], ["Fe", "1a", 0.5, 0.5021, 0.367], ["Fe", "1a", 0.518, 0.8389, 0.1834], ["Fe", "1a", 0.574, 0.5273, 0.6876], ["Fe", "1a", 0.5897, 0.8642, 0.8742], ["Ti", "1a", 0.0756, 0.0268, 0.6883], ["Ti", "1a", 0.0949, 0.3677, 0.4966], ["Ti", "1a", 0.4982, 0.4996, 0.9972], ["Ti", "1a", 0.594, 0.8651, 0.4953], ["O", "1a", 0.1574, 0.0494, 0.1849], ["O", "1a", 0.2176, 0.4096, 0.3215], ["O", "1a", 0.233, 0.4084, 0.0524], ["O", "1a", 0.2574, 0.0872, 0.8553], ["O", "1a", 0.2688, 0.0908, 0.5105], ["O", "1a", 0.3331, 0.772, 0.0053], ["O", "1a", 0.3419, 0.7806, 0.3713], ["O", "1a", 0.3651, 0.454, 0.5505], ["O", "1a", 0.3689, 0.4577, 0.8213], ["O", "1a", 0.424, 0.8175, 0.6775], ["O", "1a", 0.6498, 0.5503, 0.1823], ["O", "1a", 0.7247, 0.9058, 0.3232], ["O", "1a", 0.7211, 0.9084, 0.0505], ["O", "1a", 0.7553, 0.585, 0.8578], ["O", "1a", 0.7727, 0.5926, 0.5143], ["O", "1a", 0.8307, 0.2818, 0.0064], ["O", "1a", 0.8384, 0.2823, 0.3678], ["O", "1a", 0.8636, 0.9593, 0.5532], ["O", "1a", 0.8718, 0.9573, 0.8132], ["O", "1a", 0.9373, 0.306, 0.678]], "relaxed_in": "r²SCAN+U (U = 2.5 eV on Fe and 1.4 eV on Ti)", "starting_structure": "a calculated one from the Materials Project"}, "ground_state": {"method": "r²SCAN+U", "program": "dft", "energy_above_hull_meV_per_atom": 25, "magnetic_order": "ferrimagnetic"}, "notes_on_the_results": {"notes": ["Where the asymmetry is near 1, Vzz's sign and axis say little.", "The remaining notes are on the crystal's structure and ground state.", "Another structure of this formula, one from the Materials Project in space group Cmc2_1, lies 6 meV per atom below the crystal."]}, "run_times": {"this_property": ["r²SCAN+U single point with electric field gradients (32 atoms, 112 k-points, spin-polarised): 6.3 min on 16 vCPUs (Intel Xeon)."]}}